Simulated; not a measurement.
{"formula": "MgAsSe3", "space_group": "R-3", "property": "band gap under pressure", "method": {"name": "r²SCAN+rVV10, from cells of slightly less and more volume with the shape and atoms relaxed, at 0 K", "program": "dft", "known_error": "In our tests of r²SCAN on nine mostly stiff crystals without moments, the gap's dE/d ln V was on average 1.0 eV from the measured one and its dE/dP 7 meV per GPa, though a soft crystal's error per GPa can be many times that."}, "notes": ["Its molecules, chains or layers are only weakly bound to one another, so the modulus, and any slope per GPa, is rough.", "The remaining notes are on the crystal's structure and ground state.", "The gap in r²SCAN+rVV10 is typically 20 to 30% too narrow, by our tests."], "caution": "Some of these results are doubtful; see the notes after them.", "structure": {"cell": {"a": 6.5, "c": 20.369}, "sites": [["Mg", "6c", 0, 0, 0.1672], ["As", "6c", 0, 0, 0.4405], ["Se", "18f", 0.0018, 0.3468, 0.5861]], "relaxed_in": "r²SCAN+rVV10", "starting_structure": "a calculated one from the Alexandria database"}, "values": {"gap_slope_with_pressure_meV_per_GPa": null, "gap_slope_with_log_volume_eV": null, "least_direct_gap_slope_with_log_volume_eV": -0.27, "hydrostatic_bulk_modulus_GPa": 23.6}, "ground_state": {"method": "r²SCAN+rVV10", "program": "dft", "energy_above_hull_meV_per_atom": 53, "band_gap_eV": 1.75, "magnetic_order": "none"}, "notes_on_the_results": {"notes": ["With 2% less and more volume (steps of 0.02 in ln V), and the shape and atoms relaxed, the pressure changes by +0.52 and −0.42 GPa, which is a bulk modulus of 23.6 GPa. Each 1% of volume changes a by 0.15% and c by 0.70%.", "The r²SCAN+rVV10 gap changes by −29 meV when squeezed and by +20 meV when stretched. Those make no single slope. The squeezed side alone gives a dE/d ln V of 1.47 eV and the stretched side 0.98, and neither counts as a result.", "The least direct gap changes by +6 meV when squeezed and by −5 meV when stretched, so its dE/d ln V is −0.27 eV and its dE/dP is 11.6 meV per GPa.", "A slope of under 1 eV in the volume is within the method's error, so even its sign is unsure."]}, "run_times": {"this_property": ["r²SCAN+rVV10 relaxation in a fixed cell, 5 runs (10 atoms, 196 k-points): from 5 s (1 step) to 16 s (5 steps) on 16 vCPUs (AMD EPYC), summing to 53 s.", "r²SCAN+rVV10 single point with band energies, 3 runs (10 atoms, 50 k-points): from 14 s (bands at 41 k-points) to 15 s (bands at 38 k-points) on 4 vCPUs (AMD EPYC), summing to 44 s.", "Together these used 17 vCPU-minutes."]}}